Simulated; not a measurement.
{"formula": "ScMgAgGa", "space_group": "F-43m", "property": "optical response and colour of a metal", "method": {"name": "r²SCAN", "program": "dft", "known_error": "In our tests on 21 metals, its reflectance near 633 nm missed the measured one by 4 percentage points in the median, but by 19 to 28 in copper, TiN and AuAl₂, and in an earlier test by 38 in VN."}, "notes": ["The spectrum is that of independent particles, without local fields or spin–orbit coupling. The free electrons' damping isn't calculated, but taken as 0.1 eV. The transitions between bands are smeared by 0.1 eV, and their lifetimes, which would smooth peaks and dips, are left out.", "A reflectance is a flat surface's at normal incidence, and the colour is that of its mirror reflection in daylight. They and ε are means over polarisations. The film is free-standing and has that mean ε, and the sunlight is AM1.5G. The sphere is far smaller than the wavelength, and a value for a range is a mean over photon energy. The dip is the lowest clear local minimum from 390 to 750 nm, and its place is only rough.", "r²SCAN puts the filled d bands of Ag too high, so any transitions from them begin too low, in a true metal by some tenths of an eV.", "The lowest plasmon is taken as the first energy at which ε₁ rises through zero with an ε₂ under 2, or under 5 if that zero is sharp. The strongest peak of energy loss can lie far higher. Over 8 eV ε₁ often grazes zero, so the plasmon can be many eV wide, and another zero could have counted. Its energy hasn't been tested against measurement."], "values": {"unscreened_plasma_energy_of_free_electrons_eV": 5.27, "lowest_plasmon_eV": 12.68, "interband_onset_eV": null, "reflectance_percent": {"450 nm": 46, "550 nm": 46, "633 nm": 48, "650 nm": 50}, "permittivity_at_633_nm": {"ε1": -1.1, "ε2": 13}, "dip_in_reflectance": {"wavelength_nm": 480, "reflectance_percent": 40}, "interband_ε2": {"0.5 eV": 15, "0.75 eV": 17, "1 eV": 33, "1.25 eV": 34, "1.5 eV": 20, "2 eV": 13, "3 eV": 19, "5 eV": 6.6}, "plasmonic_quality_−ε1/ε2_at_633_nm": 0.09, "colour_CIELAB": {"L*": 74, "a*": 4, "b*": 1, "C*": 4}, "sunlight_absorbed_by_an_opaque_piece_percent": 42, "daylight_through_a_10_nm_film_percent": 33, "absorption_of_a_small_sphere_in_water_um2_per_um3": {"400 to 700 nm": 16, "700 to 1350 nm": 5.8}, "mean_interband_ε2_from_800_to_2500_nm": 25}, "structure": {"cell": {"a": 6.661}, "sites": [["Sc", "4a", 0, 0, 0], ["Mg", "4b", 0.5, 0.5, 0.5], ["Ag", "4c", 0.25, 0.25, 0.25], ["Ga", "4d", 0.75, 0.75, 0.75]], "relaxed_in": "r²SCAN", "starting_structure": "a calculated one from the Open Quantum Materials Database"}, "ground_state": {"method": "r²SCAN", "program": "dft", "energy_above_hull_meV_per_atom": 50, "magnetic_order": "none"}, "notes_on_the_results": {"notes": ["The mean ε₁ first rises through zero at 0.91 eV, but with an ε₂ of 31 that is too damped to count as a plasmon. The lowest zero that is sharp, or has little loss, is the plasmon at 12.68 eV.", "Up to 8 eV, the mean ε₂ of the transitions between bands has local peaks of 36 at 1.1 eV, 20 at 2.9 eV and 8.2 at 5.6 eV. It is already over 1 at 0.3 eV, the lowest energy that is looked at, so no onset is given. A clear window, in which it stays under 1 just above the plasmon, is looked for only where the plasmon lies under 5 eV.", "Between 0.5 and 5 eV, a small sphere of it in water absorbs with its most prominent peak at 2.45 eV, where its cross-section for each volume is 19 μm² per μm³ and ε is 1.7 + 12i. By 5 eV that cross-section has risen further, to 81. The sphere's plasmon needs ε₁ near −3.5 and a small ε₂."]}, "run_times": {"this_property": ["r²SCAN single point with independent-particle optics (4 atoms, 9×9×9 k-mesh, 55 bands, k·p interpolation between the k-points): 17 s on 4 vCPUs (AMD EPYC)."]}}